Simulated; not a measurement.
{"formula": "C12H7CuN6O2", "space_group": "P2_1", "property": "electric field gradients and quadrupole couplings", "method": {"name": "r²SCAN+rVV10", "program": "dft", "known_error": "In our tests on 74 crystals, 83 quadrupole couplings of various elements lay typically 10% from the measured ones, and within 25% four times in five, though small ones can be far off."}, "notes": ["The gradients are for atoms at rest. Vzz is the tensor's principal value of largest size. A coupling is the size of eQVzz/h, for the isotope's tabulated quadrupole moment Q (Stone, IAEA, INDC(NDS)-0833, 2021). A site's number counts its element's sites in the structure's order.", "Our tests had no ²H, and no ¹⁴N in a molecule. Where water or a CH₃, NH₃ or NH₄ group turns, a measured coupling is an average, and can be far smaller.", "The remaining notes are on the crystal's structure and ground state.", "r²SCAN+rVV10 puts Cu's and Ag's filled d levels too high, so such a compound's gap is typically 0.6 to 1.1 eV too narrow, and can close."], "values": {"sites": {"Cu": {"Vzz_1e21_V_per_m2": 1.2, "asymmetry": 0.65, "Vzz_axis": "towards a neighbouring N", "isotope": "63Cu", "quadrupole_coupling_size_MHz": 6.38, "highest_NQR_line_MHz": 3.41}, "C1": {"Vzz_1e21_V_per_m2": 2.21, "asymmetry": 0.06}, "C2": {"Vzz_1e21_V_per_m2": 3.4, "asymmetry": 0.45}, "C3": {"Vzz_1e21_V_per_m2": -3.1, "asymmetry": 0.11}, "C4": {"Vzz_1e21_V_per_m2": -3.39, "asymmetry": 0.08}, "C5": {"Vzz_1e21_V_per_m2": 2.68, "asymmetry": 0.29}, "C6": {"Vzz_1e21_V_per_m2": -3.94, "asymmetry": 0.0}, "C7": {"Vzz_1e21_V_per_m2": 3.11, "asymmetry": 0.77}, "C8": {"Vzz_1e21_V_per_m2": -2.19, "asymmetry": 0.79}, "C9": {"Vzz_1e21_V_per_m2": -3.88, "asymmetry": 0.03}, "C10": {"Vzz_1e21_V_per_m2": -3.43, "asymmetry": 0.11}, "C11": {"Vzz_1e21_V_per_m2": 2.09, "asymmetry": 0.06}, "C12": {"Vzz_1e21_V_per_m2": 1.5, "asymmetry": 0.69}, "O1": {"Vzz_1e21_V_per_m2": -15.6, "asymmetry": 0.02, "isotope": "17O", "quadrupole_coupling_size_MHz": 9.63, "highest_NQR_line_MHz": 2.89}, "O2": {"Vzz_1e21_V_per_m2": -15.3, "asymmetry": 0.05, "isotope": "17O", "quadrupole_coupling_size_MHz": 9.48, "highest_NQR_line_MHz": 2.84}, "N1": {"Vzz_1e21_V_per_m2": -4.71, "asymmetry": 0.68, "isotope": "14N", "quadrupole_coupling_size_MHz": 2.33, "highest_NQR_line_MHz": 2.14}, "N2": {"Vzz_1e21_V_per_m2": -5.12, "asymmetry": 0.65, "isotope": "14N", "quadrupole_coupling_size_MHz": 2.53, "highest_NQR_line_MHz": 2.31}, "N3": {"Vzz_1e21_V_per_m2": -6.11, "asymmetry": 0.22, "isotope": "14N", "quadrupole_coupling_size_MHz": 3.02, "highest_NQR_line_MHz": 2.43}, "N4": {"Vzz_1e21_V_per_m2": -6.76, "asymmetry": 0.53, "isotope": "14N", "quadrupole_coupling_size_MHz": 3.34, "highest_NQR_line_MHz": 2.95}, "N5": {"Vzz_1e21_V_per_m2": -5.45, "asymmetry": 0.07, "isotope": "14N", "quadrupole_coupling_size_MHz": 2.69, "highest_NQR_line_MHz": 2.07}, "N6": {"Vzz_1e21_V_per_m2": -5.23, "asymmetry": 0.1, "isotope": "14N", "quadrupole_coupling_size_MHz": 2.58, "highest_NQR_line_MHz": 2.0}, "H1": {"Vzz_1e21_V_per_m2": 2.74, "asymmetry": 0.02, "isotope": "2H", "quadrupole_coupling_size_MHz": 0.19, "highest_NQR_line_MHz": 0.143}, "H2": {"Vzz_1e21_V_per_m2": 2.68, "asymmetry": 0.04, "isotope": "2H", "quadrupole_coupling_size_MHz": 0.185, "highest_NQR_line_MHz": 0.141}, "H3": {"Vzz_1e21_V_per_m2": 2.85, "asymmetry": 0.17, "isotope": "2H", "quadrupole_coupling_size_MHz": 0.197, "highest_NQR_line_MHz": 0.156}, "H4": {"Vzz_1e21_V_per_m2": 2.73, "asymmetry": 0.02, "isotope": "2H", "quadrupole_coupling_size_MHz": 0.189, "highest_NQR_line_MHz": 0.143}, "H5": {"Vzz_1e21_V_per_m2": 2.7, "asymmetry": 0.04, "isotope": "2H", "quadrupole_coupling_size_MHz": 0.187, "highest_NQR_line_MHz": 0.142}, "H6": {"Vzz_1e21_V_per_m2": 2.79, "asymmetry": 0.05, "isotope": "2H", "quadrupole_coupling_size_MHz": 0.193, "highest_NQR_line_MHz": 0.147}, "H7": {"Vzz_1e21_V_per_m2": 2.76, "asymmetry": 0.05, "isotope": "2H", "quadrupole_coupling_size_MHz": 0.19, "highest_NQR_line_MHz": 0.145}}}, "structure": {"cell": {"a": 5.244, "b": 15.206, "c": 8.202, "beta": 103.57}, "sites": [["Cu", "2a", 0.1311, -0.0056, 0.4134], ["C", "2a", 0.1018, 0.4549, 0.2091], ["C", "2a", 0.1059, 0.7249, 0.1614], ["C", "2a", 0.1967, 0.6463, 0.4986], ["C", "2a", 0.2885, 0.3536, 0.6865], ["C", "2a", 0.3352, 0.7484, 0.3035], ["C", "2a", 0.3557, 0.4638, 0.3215], ["C", "2a", 0.3573, 0.8257, 0.0626], ["C", "2a", 0.3678, 0.7104, 0.4617], ["C", "2a", 0.4051, 0.0494, 0.1366], ["C", "2a", 0.4211, 0.2337, 0.4044], ["C", "2a", 0.426, 0.584, 0.9627], ["C", "2a", 0.4825, 0.8095, 0.2395], ["O", "2a", 0.0651, 0.1713, 0.8359], ["O", "2a", 0.4308, 0.8726, 0.9625], ["N", "2a", 0.0682, 0.592, 0.5384], ["N", "2a", 0.0986, 0.3946, 0.6388], ["N", "2a", 0.1293, 0.7745, 0.0263], ["N", "2a", 0.2493, 0.2521, 0.2927], ["N", "2a", 0.2727, 0.0235, 0.2199], ["N", "2a", 0.4408, 0.9726, 0.589], ["H", "2a", -0.0218, 0.4115, 0.2635], ["H", "2a", 0.0083, 0.5195, 0.188], ["H", "2a", 0.0028, 0.7694, 0.9104], ["H", "2a", 0.1257, 0.4273, 0.0908], ["H", "2a", 0.2268, 0.5592, 0.9152], ["H", "2a", 0.4264, 0.6556, 0.9532], ["H", "2a", 0.5, 0.0655, 0.9062]], "relaxed_in": "r²SCAN+rVV10", "starting_structure": "a measured one from the Crystallography Open Database"}, "ground_state": {"method": "r²SCAN+rVV10", "program": "dft", "energy_above_hull_meV_per_atom": 294, "magnetic_order": "none"}, "notes_on_the_results": {"notes": ["By Löwdin's projections, Cu's d orbitals hold 9.61 electrons, and dxy + dx²−y² − (dxz + dyz)/2 − dz² is 0.00, with z along the axis of Vzz. These counts move charge from anions to cations, so they compare only between sites with like neighbours, and to about 0.03 electron. A positive imbalance makes Vzz more positive, but uneven p orbitals, which aren't counted, often outweigh it.", "The remaining notes are on the crystal's structure and ground state.", "Its volume ends 7% smaller than in the measured structure from which it began. The calculation leaves out thermal and zero-point expansion."]}, "run_times": {"this_property": ["r²SCAN+rVV10 single point with electric field gradients (56 atoms, 72 k-points): 66 s on 16 vCPUs (AMD EPYC).", "r²SCAN+rVV10 single point (56 atoms, 72 k-points): 69 s on 16 vCPUs (AMD EPYC).", "Together these used 36 vCPU-minutes."]}}